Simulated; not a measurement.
{"material": "amorphous Ge₂₃Se₆₈Te₉", "nominal_atomic_percent": {"Ge": 23.0, "Se": 68.0, "Te": 9.0}, "how_its_cells_were_made": "A learned potential (a NEP) cooled 6 melts of about 100 atoms (starting temperature 1200 K) at 0.7 K/ps, under 0.3 GPa, and another, PET-MAD, annealed them. VASP, in r²SCAN+rVV10 without spin, then relaxed each glass's atoms and volume at 0 K. The melts were cooled under a load, which was chosen to bring six trial glasses near their measured densities. So fast a quench leaves more disorder than a real glass has, and the composition may really crystallise or unmix.", "cell": "Number 5 of 6. One cell's values scatter about the glass's.", "atoms_in_the_cell": {"Ge": 23, "Se": 68, "Te": 9}, "structure": {"method": "A learned potential's quench, last relaxed in r²SCAN+rVV10 by our DFT code.", "cubic_cell_side_angstrom": 14.569, "positions_angstrom": {"Ge": [[12.57, 1.4, 8.73], [12.9, 4.52, 14.12], [3.93, 7.34, 7.62], [3.23, 13.78, 11.9], [11.77, 6.55, 5.96], [13.78, 6.66, 10.95], [1.64, 2.42, 3.93], [1.77, 4.65, 12.86], [13.23, 4.08, 3.41], [2.52, 10.11, 7.71], [4.22, 4.05, 5.93], [0.02, 9.26, 1.6], [4.76, 11.98, 9.83], [8.35, 13.85, 5.34], [6.85, 1.86, 4.67], [7.09, 9.44, 7.91], [10.16, 2.01, 10.61], [2.52, 7.84, 0.65], [12.24, 9.08, 4.27], [8.16, 6.88, 2.2], [2.45, 0.4, 1.06], [9.53, 13.39, 0.45], [6.03, 4.83, 3.02]], "Se": [[0.73, 8.77, 13.94], [12.4, 11.33, 5.08], [10.52, 2.56, 8.32], [13.33, 5.42, 8.96], [0.16, 2.42, 8.41], [14.51, 0.76, 4.16], [8.44, 13.76, 7.7], [7.93, 5.62, 4.2], [4.03, 5.54, 4.09], [10.31, 6.37, 1.33], [4.99, 12.52, 2.28], [11.64, 9.99, 13.07], [0.73, 12.18, 14.43], [11.73, 13.74, 14.13], [13.63, 5.55, 1.56], [12.26, 6.4, 12.77], [6.0, 14.28, 5.18], [3.26, 1.9, 5.59], [4.46, 11.27, 0.37], [8.36, 0.86, 0.56], [3.45, 3.11, 12.26], [8.32, 11.81, 13.66], [3.1, 5.61, 0.06], [3.76, 12.15, 7.7], [9.44, 3.98, 11.73], [13.93, 9.07, 10.76], [14.52, 3.17, 13.08], [1.55, 6.31, 11.2], [0.65, 4.42, 4.66], [10.21, 8.05, 4.93], [8.86, 0.07, 11.16], [0.27, 14.43, 0.29], [6.61, 10.71, 5.93], [3.01, 8.69, 5.86], [3.13, 8.64, 9.46], [11.55, 4.36, 5.09], [2.35, 2.7, 1.67], [0.31, 10.88, 7.76], [9.17, 1.37, 4.53], [6.48, 3.45, 6.43], [4.98, 14.32, 10.35], [11.25, 6.36, 8.29], [6.02, 3.81, 9.77], [9.03, 11.94, 4.06], [4.67, 8.92, 0.69], [6.28, 7.2, 7.72], [12.32, 1.04, 11.07], [12.25, 9.76, 9.31], [11.06, 3.01, 14.4], [5.95, 2.52, 2.6], [10.14, 4.04, 1.75], [10.58, 12.74, 2.48], [1.02, 11.35, 2.09], [9.36, 8.81, 8.06], [13.06, 1.82, 2.64], [9.46, 9.88, 14.24], [4.14, 14.46, 14.01], [12.52, 14.01, 7.34], [6.35, 5.92, 0.96], [6.77, 10.71, 9.93], [7.9, 9.23, 2.48], [3.29, 11.4, 11.61], [13.79, 7.68, 5.41], [3.05, 5.12, 7.7], [12.26, 9.16, 1.88], [1.43, 7.77, 2.78], [3.03, 13.64, 2.98], [1.08, 0.04, 11.34]], "Te": [[11.62, 12.32, 12.04], [1.42, 0.27, 8.78], [5.86, 9.18, 4.06], [10.06, 9.18, 10.61], [8.24, 5.01, 9.75], [10.64, 12.68, 8.35], [7.13, 0.66, 12.88], [0.33, 11.51, 5.23], [5.1, 5.02, 11.84]]}}, "density": {"method": "The volume that VASP's r²SCAN+rVV10 gave after the learned potential's quench.", "known_error": "It was about 4% under the measured density in 32 chalcogenide glasses and films.", "g_per_cm3": 4.4}, "thermal_conductivity": {"method": "Calculated by the harmonic theory of Allen and Feldman, in r²SCAN+rVV10 without spin, by our plane-wave PAW DFT code. That relaxed the cell's atoms again at its volume, to 0.003 eV/Å, and found its force constants by perturbation theory, at 300 eV and Γ. They were interpolated to 4×4×4 wavevectors, with the long-ranged forces of the Born charges. A mode's diffusivity sums its couplings to the others by the heat flux, and we gave that sum's delta function a Gaussian's standard deviation of 0.36 meV, which is four spacings of the lower half of the modes. The modes have Bose–Einstein statistics, and the structure is frozen at every temperature. Anharmonicity, the long free paths of sound waves, any electrons' heat and a film's interfaces are left out.", "known_error": "It usually reads low, and it failed its check on changes. For about 35 chalcogenide glasses and films at room temperature, it gave a median of about 0.75 of the measured value, and 0.6 to 1.15 for eight in ten. Most bulk selenides read about 0.7, as did Ge₂Sb₂Te₅, the best-measured film, while one laboratory's films and two Te-rich glasses mostly read high. It followed the changes among bulk Ge–Ga–Se glasses, but among like tellurides it did worse than assuming none. Other temperatures are unchecked, and many such glasses soften or crystallise below 600 K.", "at_300_k_w_per_m_k": 0.141, "along_x_y_and_z_at_300_k_w_per_m_k": [0.147, 0.14, 0.137], "by_temperature_w_per_m_k": {"100 K": 0.128, "150 K": 0.135, "200 K": 0.139, "250 K": 0.14, "300 K": 0.141, "400 K": 0.142, "500 K": 0.143, "600 K": 0.143}}, "dielectric_response": {"method": "Perturbation theory in r²SCAN+rVV10 by our DFT code, on one shifted k-point, with the ions' part from the harmonic modes at Γ. One soft mode can dominate that part in a cell.", "known_error": "These weren't checked against measurements, and defect levels in a quenched cell's gap can inflate them. In 99 chalcogenide cells the electronic constant was a median 6% above that of a method in VASP, and the static one 9%.", "electronic_dielectric_constant": 7.11, "static_dielectric_constant": 9.27, "mean_born_charges_e": {"Ge": 2.46, "Se": -0.94, "Te": 0.83}}, "run_times": ["r²SCAN+rVV10 relaxation, perturbation theory with a field and Allen–Feldman sums in our DFT code (100 atoms): 1,055 s on 16 vCPUs (AMD EPYC)."]}